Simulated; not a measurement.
{"formula": "Fe2TiO4", "space_group": "Imma", "property": "relaxed structure and ground state", "method": {"name": "vdW-DF-cx", "program": "VASP 6.6.1", "in_general": "The crystal is relaxed with density functional theory in VASP, a plane-wave PAW code, using vdW-DF-cx, a nonlocal van der Waals functional, with spin. DFT starts from a learned potential's guess (PET-MAD or PET-OMat) where that lies near the starting structure, and from the starting structure too where the guess goes far. A few collinear magnetic orders are tried wherever a moment survives, and the relaxation keeps the starting symmetry unless such an order lowers it. All this is at 0 K, for perfectly ordered crystals, without zero-point energy, spin–orbit coupling or a Hubbard U. VASP gives the energies, forces and stresses, and our own optimiser moves the atoms and the cell, with the stress corrected for the finite cutoff.", "caveats": ["This functional's exchange is a GGA's, which makes a magnetic insulator's gap far too narrow, or closes it. In our test rev-vdW-DF2 gave NiCl₂ 1.0 eV, where HSE06 gave 4.2.", "The ground state's runs didn't search the filling of the open d or f shell, so a state of lower energy, perhaps with a gap, may have been missed.", "The real crystal is a cubic inverse spinel, with Ti and Fe mixed on the octahedral sites. This is an ordered model of it, in Imma, whose a and b axes lie at 45° to the cube's."]}, "notes": ["This functional's exchange is a GGA's, which makes a magnetic insulator's gap far too narrow, or closes it. In our test rev-vdW-DF2 gave NiCl₂ 1.0 eV, where HSE06 gave 4.2."], "structure": {"cell": {"a": 5.785, "b": 5.975, "c": 8.464}, "sites": [["Fe", "4c", 0.25, 0.25, 0.25], ["Fe", "4e", 0, 0.25, 0.6361], ["Ti", "4a", 0, 0, 0], ["O", "8h", 0, 0.0085, 0.2353], ["O", "8i", 0.234, 0.25, 0.0036]], "relaxed_in": "vdW-DF-cx", "starting_structure": "a guess, made by putting its elements into the structure of NiFe2O4 from the Materials Project", "before_relaxation": {"space_group": "Imma", "cell": {"a": 6.054, "b": 6.057, "c": 8.507}, "sites": [["Fe", "4c", 0.25, 0.25, 0.25], ["Fe", "4e", 0, 0.25, 0.6225], ["Ti", "4a", 0, 0, 0], ["O", "8h", 0, 0.0135, 0.2477], ["O", "8i", 0.2404, 0.25, 0.0084]]}}, "values": {"volume_Å3_per_atom": 10.45, "density_g_per_cm3": 5.08, "formation_energy_eV_per_atom": -1.928, "band_gap_eV": 0.0, "magnetic_order": "ferrimagnetic", "net_spin_moment_μB_per_formula_unit": 0.21, "largest_atomic_spin_moment_μB": 3.12}, "notes_on_the_results": {"notes": ["Relaxed Fe₂TiO₄: space group Imma, 14 atoms in the primitive cell, 10.45 Å³ per atom, 5.08 g/cm³", "Neighbours: Fe1 has 6 O (4 at 2.05 and 2 at 2.09 Å) [FeO₆ octahedron, angles 85 to 95°]. Fe2 has 4 O (2 at 1.89 and 2 at 1.94 Å) [FeO₄ tetrahedron]. Ti has 6 O (2 at 1.99 and 4 at 2.02 Å) [TiO₆ octahedron, angles 84 to 96°]. O1 has 3 Fe (1 at 1.89 and 2 at 2.05 Å) and 1 Ti at 1.99 Å. O2 has 2 Fe at 1.94 and 2.09 Å and 2 Ti at 2.02 Å. The shortest Fe–Fe distance is 2.89 Å, Fe–Ti 2.97 Å and Ti–Ti 2.99 Å.", "DFT ends in this structure both from the starting structure and from a learned potential's guess.", "Formation energy: −1.928 eV per atom, from ferromagnetic bcc Fe (space group Im-3m), ω-Ti (space group P6/mmm; vdW-DF-cx puts this form 14 meV per atom lower than hcp Ti) and O₂ molecules.", "Magnetism: ferrimagnetic, with a net moment of 0.21 μB per formula unit (μ₀M = 0.033 T). Spins are parallel out to 2.89 Å, and opposed in all of the Fe1–Fe2 pairs at 3.46 Å and in none of the Fe2–Fe2 pairs at 3.48 Å. The moments within atomic spheres, whose radii are about 0.4 of each atom's shortest bond and so grow with it, are Fe1 −3.12, Fe2 3.08, Ti −0.03 μB.", "This is the lowest state found from 13 collinear starts. On the structure relaxed from parallel spins, rougher runs with fewer k-points give the states these energies in meV per Fe, by the share of pairs that are opposed: this order (none of Fe1–Fe1 at 2.96 Å, all of Fe1–Fe2 at 3.48 Å and all at 3.55 Å), −66; none of Fe1–Fe1 at 2.96 Å, all of Fe1–Fe2 at 3.48 Å and none at 3.55 Å, −49; none of Fe1–Fe1 at 2.96 Å, half of Fe1–Fe2 at 3.48 Å and half at 3.55 Å, −33; all of Fe1–Fe1 at 2.96 Å, half of Fe1–Fe2 at 3.48 Å and half at 3.55 Å, −14.7; parallel, 0. With each relaxed and with the full k-points, this state lies 93 meV per Fe below parallel spins. The list leaves out further states, from −32 up.", "Band gap (vdW-DF-cx): none, so it is a metal. The density of states at the Fermi level, averaged over about 0.1 eV, is 0.88 per eV per atom. Its spin polarisation is 10%, in favour of the minority spin."]}, "run_times": {"this_calculation": ["The learned potential PET-OMat, first guess at the structure, which DFT may not use (14 atoms): 14 s on 4 vCPUs (AMD EPYC).", "VASP, vdW-DF-cx single point, 28 runs (14 atoms): from 58 s (3×3×3 k-mesh, spin-polarised, light settings) to 10 min (300 k-points, spin-polarised) on 16 vCPUs, summing to 1.9 h.", "VASP, vdW-DF-cx single point, 22 runs (spin-polarised, light settings): from 5.0 min to 53 min (both of those: 28 atoms, 64 k-points) on 32 vCPUs, summing to 4.8 h.", "The learned potential PET-OMat, finite-difference Hessian to precondition DFT's relaxation, 17 runs: from 9 s (14 atoms) to 16 s (28 atoms) on 4 vCPUs, summing to 3.3 min.", "VASP, vdW-DF-cx relaxation, 9 runs (14 atoms, spin-polarised): from 9.4 min (5×5×5 k-mesh, 3 steps) to 56 min (5×5×5 k-mesh, 11 steps) on 16 vCPUs, summing to 4.5 h.", "VASP, vdW-DF-cx relaxation, 8 runs (28 atoms, spin-polarised): from 24 min (75 k-points, 3 steps) to 2.8 h (75 k-points, 15 steps) on 32 vCPUs, summing to 9.0 h.", "VASP, vdW-DF-cx single point, with its SCF unconverged, 2 runs (28 atoms, 64 k-points, spin-polarised, light settings): 2.3 to 2.4 h each on 32 vCPUs.", "VASP, check of an input that wasn't run, unfinished: 1 s on 32 vCPUs (AMD EPYC).", "VASP, vdW-DF-cx single point with band energies (14 atoms, 300 k-points, bands at 153 k-points, spin-polarised): 17 min on 16 vCPUs (Intel Xeon).", "Together these used 699 vCPU-hours."]}}